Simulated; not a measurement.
{"material": "Nb(110) on Mo₂C(111) (ζ-Fe₂N structure)", "family": "metal films on ceramics with which they would react", "design": {"metal": "Nb(110)", "substrate": "Mo2C(111)"}, "interface": "Nb(110) on Mo₂C(111) (ζ-Fe₂N structure)", "metal_structure": "bcc", "model": "A clean film on a clean face, at 0 K. It is strained to a common cell with at least six of its atoms to a layer, and never to a smaller one or a multiple of that, even where the two lattices match, so it usually meets the face at many different sites. The work of adhesion is the work to part them, or twice the metal's surface energy if that is less. The contact angle follows from it by the Young–Dupré equation.", "method": "r²SCAN+rVV10 with PAW at 450 eV, in the DFT code. The learned potential PET-MAD searched for the face's reconstruction and the film's placing, and DFT relaxed the lowest that it found, with the ceramic's lower half held and the film's outer layers rigid. There is no dipole correction. Each material's crystal and surface energy, and an insulator's band edges, were calculated once beforehand, and aren't among this design's timed runs.", "check_against_measurements": {"summary": "This method failed its check. On 45 pairs that would react, changes in the work of adhesion were 1.3 J/m² from those of liquid drops, mostly read at second hand, where 0.45 was allowed and predicting none gives 0.94. Under half of the large changes had the right sign. The drops' works were divided by 0.78, for temperature. A real drop lies on the products of its reaction, while this film lies on the unreacted crystal. The angle was not scored, and the height and any barrier are unchecked.", "properties": {}}, "work_of_adhesion_J_per_m2": 4.33, "work_to_part_J_per_m2": 4.33, "work_to_part_before_sides_relax_J_per_m2": 5.76, "work_to_part_by_PET_MAD_J_per_m2": 3.73, "contact_angle_degrees": 41, "metal_surface_energy_J_per_m2": 2.48, "ceramic_surface_energy_mean_of_both_faces_J_per_m2": 3.09, "first_layer_above_highest_ceramic_atom_angstrom": 1.39, "first_layer_to_nearest_ceramic_atom": {"Nb–Mo": {"least_angstrom": 2.46, "mean_angstrom": 2.71}, "Nb–C": {"least_angstrom": 2.2, "mean_angstrom": 2.7}}, "in_the_top_angstrom_of_a_cell_of_the_bare_face": "3 Mo and 2 C", "area_angstrom2": 98.0, "film_principal_strains": [0.0228, -0.0407], "angle_as_laid_between_film_shortest_in_plane_bond_and_face_shortest_repeat_degrees": 22.1, "k_mesh": [4, 2, 1], "crystals": ["Mo₂C is indexed in Pbcn, with a = 4.718 Å, b = 6.040 Å, c = 5.197 Å, as DFT relaxed it. It started from the Materials Project's entry mp-1552, which PET-MAD relaxed first."], "structure_relaxed_by_PET_MAD": {"cell_angstrom": [[7.02, 0.0, 0.0], [0.677, 13.955, 0.0], [0.0, 0.0, 28.162]], "elements": ["Mo", "Mo", "Mo", "Mo", "Mo", "Mo", "C", "C", "C", "C", "Mo", "Mo", "Mo", "Mo", "C", "C", "C", "C", "Mo", "Mo", "Mo", "Mo", "Mo", "Mo", "Mo", "Mo", "Mo", "Mo", "Mo", "Mo", "C", "C", "C", "C", "Mo", "Mo", "Mo", "Mo", "C", "C", "C", "C", "Mo", "Mo", "Mo", "Mo", "Mo", "Mo", "Mo", "Mo", "Mo", "Mo", "Mo", "Mo", "C", "C", "C", "C", "Mo", "Mo", "Mo", "Mo", "C", "C", "C", "C", "Mo", "Mo", "Mo", "Mo", "Mo", "Mo", "Nb", "Nb", "Nb", "Nb", "Nb", "Nb", "Nb", "Nb", "Nb", "Nb", "Nb", "Nb", "Nb", "Nb", "Nb", "Nb", "Nb", "Nb", "Nb", "Nb", "Nb", "Nb", "Nb", "Nb", "Nb", "Nb", "Nb", "Nb", "Nb", "Nb", "Nb", "Nb", "Nb", "Nb", "Nb", "Nb", "Nb", "Nb", "Nb", "Nb", "Nb", "Nb", "Nb", "Nb", "Nb", "Nb", "Nb", "Nb", "Nb", "Nb", "Nb", "Nb"], "positions_angstrom": [[2.748, 0.836, 5.5], [6.596, 7.814, 5.5], [5.554, 0.463, 6.064], [2.382, 7.441, 6.064], [4.606, 5.487, 6.278], [1.435, 12.465, 6.278], [4.188, 2.102, 6.064], [1.017, 9.079, 6.064], [2.575, 5.328, 6.086], [6.423, 12.306, 6.086], [0.549, 5.262, 6.608], [4.397, 12.239, 6.608], [2.688, 3.382, 6.91], [6.536, 10.36, 6.91], [0.608, 3.217, 6.891], [4.456, 10.195, 6.891], [6.092, 6.743, 7.039], [2.92, 13.72, 7.039], [5.583, 3.144, 7.264], [2.412, 10.121, 7.264], [0.728, 1.204, 7.472], [4.576, 8.181, 7.472], [3.727, 0.91, 8.03], [0.555, 7.887, 8.03], [2.688, 6.031, 8.271], [6.536, 13.009, 8.271], [5.586, 5.739, 8.809], [2.415, 12.717, 8.809], [0.778, 3.809, 9.06], [4.626, 10.786, 9.06], [0.285, 0.193, 9.286], [4.134, 7.17, 9.286], [5.719, 3.682, 9.286], [2.548, 10.659, 9.286], [3.641, 3.549, 9.51], [7.489, 10.526, 9.51], [5.862, 1.654, 9.857], [2.692, 8.637, 9.873], [3.785, 1.525, 10.081], [0.632, 8.512, 10.111], [2.217, 5.006, 10.04], [6.05, 11.95, 10.06], [1.708, 1.397, 10.302], [5.594, 8.347, 10.387], [0.781, 6.456, 10.549], [4.609, 13.422, 10.49], [3.676, 6.153, 11.059], [7.498, 13.1, 11.027], [5.805, 4.219, 11.362], [2.647, 11.283, 11.246], [1.805, 3.937, 11.8], [5.575, 10.898, 11.849], [3.927, 2.042, 12.135], [0.891, 9.026, 12.234], [7.316, 5.36, 12.25], [4.087, 12.409, 12.188], [1.833, 1.936, 12.394], [5.744, 8.897, 12.444], [6.746, 1.739, 12.532], [3.586, 8.783, 12.899], [5.905, 6.839, 12.773], [2.636, 13.866, 12.801], [3.876, 6.7, 13.143], [7.586, 13.722, 13.119], [5.333, 3.005, 13.42], [1.869, 9.829, 14.089], [1.819, 6.439, 13.26], [5.532, 13.435, 13.224], [3.992, 4.612, 13.416], [0.798, 11.658, 13.381], [7.04, 4.173, 13.908], [3.526, 11.318, 13.803], [10.77, 9.9, 15.809], [8.235, 11.093, 15.847], [5.657, 12.139, 15.622], [10.066, 13.246, 15.576], [7.519, 14.296, 15.286], [4.966, 15.324, 15.087], [9.548, 16.333, 14.622], [5.916, 17.736, 15.739], [10.125, 18.832, 15.643], [7.497, 20.083, 15.605], [4.897, 20.93, 15.329], [9.386, 22.024, 15.426], [6.192, 9.275, 14.568], [4.044, 8.483, 17.97], [8.506, 9.574, 18.029], [5.897, 10.66, 17.943], [10.328, 11.788, 18.038], [7.669, 12.902, 17.979], [5.037, 13.951, 17.882], [9.388, 15.015, 17.763], [6.696, 16.016, 17.862], [11.022, 17.092, 17.836], [8.282, 18.165, 17.849], [5.6, 19.345, 17.978], [9.929, 20.361, 17.952], [7.326, 21.497, 17.88], [10.676, 10.164, 20.332], [8.028, 11.237, 20.332], [5.38, 12.311, 20.332], [9.752, 13.384, 20.332], [7.104, 14.458, 20.332], [4.457, 15.531, 20.332], [8.828, 16.605, 20.332], [6.181, 17.678, 20.332], [10.553, 18.752, 20.332], [7.905, 19.825, 20.332], [5.257, 20.898, 20.332], [9.629, 21.972, 20.332], [6.304, 9.09, 20.332], [4.118, 8.554, 22.662], [8.49, 9.627, 22.662], [5.842, 10.701, 22.662], [10.214, 11.774, 22.662], [7.566, 12.848, 22.662], [4.918, 13.921, 22.662], [9.29, 14.994, 22.662], [6.643, 16.068, 22.662], [11.014, 17.141, 22.662], [8.367, 18.215, 22.662], [5.719, 19.288, 22.662], [10.091, 20.362, 22.662], [7.443, 21.435, 22.662]]}, "structure_relaxed_by_DFT": {"cell_angstrom": [[7.02, 0.0, 0.0], [0.677, 13.955, 0.0], [0.0, 0.0, 28.162]], "elements": ["Mo", "Mo", "Mo", "Mo", "Mo", "Mo", "C", "C", "C", "C", "Mo", "Mo", "Mo", "Mo", "C", "C", "C", "C", "Mo", "Mo", "Mo", "Mo", "Mo", "Mo", "Mo", "Mo", "Mo", "Mo", "Mo", "Mo", "C", "C", "C", "C", "Mo", "Mo", "Mo", "Mo", "C", "C", "C", "C", "Mo", "Mo", "Mo", "Mo", "Mo", "Mo", "Mo", "Mo", "Mo", "Mo", "Mo", "Mo", "C", "C", "C", "C", "Mo", "Mo", "Mo", "Mo", "C", "C", "C", "C", "Mo", "Mo", "Mo", "Mo", "Mo", "Mo", "Nb", "Nb", "Nb", "Nb", "Nb", "Nb", "Nb", "Nb", "Nb", "Nb", "Nb", "Nb", "Nb", "Nb", "Nb", "Nb", "Nb", "Nb", "Nb", "Nb", "Nb", "Nb", "Nb", "Nb", "Nb", "Nb", "Nb", "Nb", "Nb", "Nb", "Nb", "Nb", "Nb", "Nb", "Nb", "Nb", "Nb", "Nb", "Nb", "Nb", "Nb", "Nb", "Nb", "Nb", "Nb", "Nb", "Nb", "Nb", "Nb", "Nb", "Nb", "Nb"], "positions_angstrom": [[2.748, 0.836, 5.5], [6.596, 7.814, 5.5], [5.554, 0.463, 6.064], [2.382, 7.441, 6.064], [4.606, 5.487, 6.278], [1.435, 12.465, 6.278], [4.188, 2.102, 6.064], [1.017, 9.079, 6.064], [2.575, 5.328, 6.086], [6.423, 12.306, 6.086], [0.549, 5.262, 6.608], [4.397, 12.239, 6.608], [2.688, 3.382, 6.91], [6.536, 10.36, 6.91], [0.608, 3.217, 6.891], [4.456, 10.195, 6.891], [6.092, 6.743, 7.039], [2.92, 13.72, 7.039], [5.583, 3.144, 7.264], [2.412, 10.121, 7.264], [0.728, 1.204, 7.472], [4.576, 8.181, 7.472], [3.727, 0.91, 8.03], [0.555, 7.887, 8.03], [2.688, 6.031, 8.271], [6.536, 13.009, 8.271], [5.586, 5.739, 8.809], [2.415, 12.717, 8.809], [0.778, 3.809, 9.06], [4.626, 10.786, 9.06], [0.285, 0.193, 9.286], [4.134, 7.17, 9.286], [5.719, 3.682, 9.286], [2.548, 10.659, 9.286], [3.641, 3.549, 9.51], [7.489, 10.526, 9.51], [5.871, 1.658, 9.873], [2.702, 8.642, 9.918], [3.787, 1.534, 10.083], [0.628, 8.523, 10.119], [2.207, 4.997, 10.047], [6.043, 11.932, 10.076], [1.698, 1.406, 10.312], [5.565, 8.379, 10.396], [0.756, 6.438, 10.509], [4.595, 13.414, 10.46], [3.682, 6.135, 11.054], [7.483, 13.108, 11.034], [5.813, 4.265, 11.321], [2.612, 11.283, 11.25], [1.803, 3.965, 11.807], [5.584, 10.942, 11.869], [3.917, 2.024, 12.134], [0.863, 9.017, 12.23], [7.313, 5.401, 12.224], [4.063, 12.44, 12.147], [1.814, 1.961, 12.4], [5.753, 8.925, 12.484], [6.738, 1.761, 12.487], [3.605, 8.793, 12.802], [5.893, 6.866, 12.818], [2.62, 13.891, 12.814], [3.856, 6.702, 13.119], [7.564, 13.748, 13.102], [5.345, 3.057, 13.353], [1.975, 9.885, 13.982], [1.796, 6.52, 13.225], [5.496, 13.523, 13.212], [3.97, 4.599, 13.42], [0.785, 11.677, 13.361], [7.018, 4.23, 13.901], [3.566, 11.372, 13.802], [10.777, 9.924, 15.783], [8.245, 11.094, 15.794], [5.661, 12.163, 15.562], [10.047, 13.296, 15.551], [7.485, 14.359, 15.26], [4.891, 15.315, 15.109], [9.504, 16.35, 14.619], [5.94, 17.666, 15.738], [10.131, 18.814, 15.566], [7.482, 20.133, 15.596], [4.856, 20.926, 15.283], [9.373, 22.067, 15.327], [6.157, 9.228, 14.672], [4.073, 8.468, 17.884], [8.519, 9.575, 17.93], [5.909, 10.669, 17.856], [10.322, 11.799, 17.984], [7.679, 12.912, 17.91], [5.046, 13.927, 17.832], [9.385, 15.008, 17.709], [6.679, 16.016, 17.843], [11.022, 17.091, 17.772], [8.308, 18.158, 17.796], [5.616, 19.304, 17.916], [9.962, 20.345, 17.887], [7.368, 21.461, 17.864], [10.694, 10.15, 20.231], [8.046, 11.224, 20.231], [5.398, 12.297, 20.231], [9.77, 13.37, 20.231], [7.122, 14.444, 20.231], [4.474, 15.518, 20.231], [8.846, 16.591, 20.231], [6.198, 17.664, 20.231], [10.57, 18.738, 20.231], [7.922, 19.811, 20.231], [5.274, 20.885, 20.231], [9.646, 21.958, 20.231], [6.322, 9.077, 20.231], [4.136, 8.54, 22.561], [8.508, 9.613, 22.561], [5.86, 10.687, 22.561], [10.232, 11.76, 22.561], [7.584, 12.834, 22.561], [4.936, 13.907, 22.561], [9.308, 14.981, 22.561], [6.66, 16.054, 22.561], [11.032, 17.128, 22.561], [8.384, 18.201, 22.561], [5.736, 19.275, 22.561], [10.108, 20.348, 22.561], [7.46, 21.422, 22.561]]}, "notes_on_the_results": {"warnings": ["By PET-MAD's energies of known phases, these two would react, by 0.28 eV an atom. This is their contact before any new phase has grown."]}, "run_times": ["search of a film's placings with PET-MAD (124 atoms): 85 s on 16 vCPUs (AMD EPYC).", "r²SCAN+rVV10 relaxation of a slab, 5 runs (52 to 124 atoms): 34 to 602 s each on 16 vCPUs (AMD EPYC, Intel Xeon)."]}